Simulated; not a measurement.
{"formula": "TlNpBr6", "space_group": "R-3", "property": "relaxed structure and formation energy", "method": {"name": "r²SCAN+rVV10", "program": "dft", "known_error": "On compounds of Pa to Cm in our tests, with or without rVV10, it missed over 50 measured formation enthalpies by 0.07 to 0.08 eV per atom and 147 volumes by 2.2% on average."}, "notes": ["A learned potential took the relaxation's first steps, and DFT finished it. No distortion of lower symmetry was looked for, except any that an order of spins or orbitals brings, so the crystal may be unstable against one.", "The values with spin–orbit coupling rest on a further run, with no atom moved and the spins started along c. All the others leave it out. With Pa to Cm we haven't tested the coupling's effect on the formation energy against measurement, and it can differ much between functionals and between programs.", "The hull is built from a list of measured and predicted phases of these elements, in the same method. Most of those were relaxed by a learned potential and then loosely by DFT, which in a few left the potential's cell as it was.", "In our tests the cohesive energies of Th to Cm missed by up to 1 eV per atom.", "Without spin–orbit coupling, which lowers free atoms of Tl, Pb, Bi and Po, the cohesive energy is too high.", "The formation energy is relative to hcp Tl, α-Np and solid Br₂.", "Our list of phases has no other structure of this formula, so none was compared.", "A partly filled 5f shell has several states in r²SCAN, and a calculation can end in one that is up to 0.1 eV per atom above the lowest, with another gap and another ranking of the magnetic orders.", "The moments on neptunium are the spins alone, without the orbital moment, which opposes the spin and is usually as large or larger. The real moments on neptunium, and their order, may be quite different, or they may vanish.", "Neptunium has no stable isotope, so this crystal is radioactive.", "Its two gaps alone don't show whether spin–orbit coupling has inverted the bands.", "With spin–orbit coupling a gap in r²SCAN+rVV10 is usually too narrow, unless the bands are inverted, so it needn't be nearer the real one than the gap without.", "r²SCAN+rVV10 can choose the wrong magnetic order, or give one to a crystal that really has none."], "caution": "Some of these results are doubtful; see the notes after them.", "values": {"formation_energy_eV_per_atom": -1.222, "energy_above_hull_meV_per_atom": 60, "cohesive_energy_eV_per_atom": 3.24, "band_gap_eV": 0.42, "gap_is_direct": false, "least_direct_gap_eV": 0.71, "density_g_per_cm3": 5.37, "volume_Å3_per_atom": 35.61, "magnetic_order": "ferromagnetic", "kind_of_order_is_decided_in_this_method": false, "net_moment_μB_per_formula_unit": 2.0, "formation_energy_with_spin_orbit_eV_per_atom": -1.21, "band_gap_with_spin_orbit_eV": 0.27, "dimensions_of_bonding": 3, "is_polar": false, "nearest_neighbours_Å": {"Np–Br": 2.68, "Tl–Br": 3.26}, "neighbours": {"Tl": "6 Br at 3.26 Å [TlBr₆ octahedron, angles 86 to 94°]", "Np": "6 Br at 2.68 Å [NpBr₆ octahedron]", "Br": "1 Np at 2.68 Å and 1 Tl at 3.26 Å"}, "lowest_mixture_of_other_formulas": [{"formula": "NpBr4", "space_group": "I4_1/a", "share_of_atoms": 0.469, "formation_energy_eV_per_atom": -1.599, "structure_is_by_analogy": true}, {"formula": "Tl2NpBr6", "space_group": "P2_1/c", "share_of_atoms": 0.281, "formation_energy_eV_per_atom": -1.379, "structure_is_from": "Alexandria"}, {"formula": "TlBr3", "space_group": "C2/m", "share_of_atoms": 0.25, "formation_energy_eV_per_atom": -0.577, "structure_is_by_analogy": true}], "energy_above_that_mixture_meV_per_atom": 60}, "structure": {"cell": {"a": 7.064, "c": 19.779}, "sites": [["Tl", "3a", 0, 0, 0], ["Np", "3b", 0, 0, 0.5], ["Br", "18f", -0.0011, 0.3885, 0.0883]], "relaxed_in": "r²SCAN+rVV10", "before_relaxation": {"source": "a calculated one from the Alexandria database", "space_group": "R-3", "cell": {"a": 7.379, "c": 20.347}, "sites": [["Tl", "3a", 0, 0, 0], ["Np", "3b", 0, 0, 0.5], ["Br", "18f", 0.0161, 0.3904, 0.0905]]}}, "notes_on_the_results": {"notes": ["Another state ties with parallel spins, which are shown by convention.", "Through its 6 Br, Tl shares corners with 6 Np. Through its 6 Br, Np shares corners with 6 Tl.", "The magnetic order is undecided, since the lowest states are too close to rank with confidence. The spins lie 7.1 Å or more apart and hardly couple, so they would be paramagnetic at all but the lowest temperatures.", "The gap depends on the order: in r²SCAN+rVV10 and on the same k-points, another state, with opposed spins and no net moment, has a gap that is 0.15 eV wider.", "The band gap is indirect, from the zone-boundary point k = (0, 0, 1.5) to the zone-boundary point k = (0, 0.5, 1). Both edges of the gap belong to the majority spin. The least direct gap within one spin lies at a point near k = (0.25, −0.11, 1.44). r²SCAN puts the filled 5f levels of neptunium too high and the empty ones too low, so the real gap may be much wider than r²SCAN's, as it was by 1.5 to 2 eV in our tests of three dioxides. Here k is in the reciprocal axes of the conventional cell.", "A run with spin–orbit coupling can settle in several states, so it was started both afresh and from the saved density of a run without the coupling. The start from the density gives the values with the coupling, since it ended 142 meV per Np atom below the fresh start, which had no gap, or one under 0.05 eV. These starts can't rule out a still lower state. Each run that read the density was on the DFT code, and its time includes a repeat of the run that saved it."]}, "run_times": {"relaxation_and_ground_state": ["The learned potential PET-OMat, first guess at the structure, which DFT may not use (8 atoms): 8 s on 4 vCPUs (AMD EPYC).", "r²SCAN+rVV10 single point, 4 runs (8 atoms): from 13 s (50 k-points, light settings) to 42 s (4×4×4 k-mesh, spin-polarised, light settings) on 4 vCPUs, summing to 2.2 min.", "r²SCAN+rVV10 single point, 4 runs (spin-polarised): from 17 s (16 atoms, 25 k-points, light settings) to 46 s (16 atoms, 32 k-points, light settings) on 16 vCPUs (Intel Xeon), summing to 1.9 min.", "r²SCAN+rVV10 relaxation, 4 runs (spin-polarised): from 26 s (8 atoms, 162 k-points, 2 steps) to 2.1 min (16 atoms, 100 k-points, 2 steps) on 16 vCPUs, summing to 5.2 min.", "r²SCAN+rVV10 single point with band energies, 2 runs (8 atoms, 200 k-points, spin-polarised): 22 s (bands at 50 k-points) and 29 s (bands at 89 k-points) on 16 vCPUs.", "r²SCAN+rVV10 single point with band energies (8 atoms, 50 k-points, bands at 16 k-points, spin-polarised): 63 s on 4 vCPUs (Intel Xeon).", "r²SCAN+rVV10+SOC single point with band energies (8 atoms, 50 k-points, bands at 16 k-points): 2.8 min on 16 vCPUs (AMD EPYC).", "r²SCAN+rVV10+SOC single point with band energies, 2 runs (8 atoms, 50 k-points): 3.9 min (bands at 16 k-points) and 8.2 min (with a search for the band edges over many further k-points) on 4 vCPUs (Intel Xeon).", "Together these used 3.9 vCPU-hours."]}}